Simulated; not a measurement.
{"formula": "Rb2InTiI6", "space_group": "P-1", "property": "altermagnetism and spin splitting", "method": {"name": "r²SCAN+U+rVV10 (U = 1.4 eV on Ti)", "program": "dft", "known_error": "Its classing of a given order agreed with a second analysis for all 137 antiferromagnets in our tests, so it is as sure as the calculated order and structure."}, "notes": ["The values leave out spin–orbit coupling.", "The remaining notes are on the crystal's structure and ground state.", "In our tests on five chlorides and bromides, the gap in r²SCAN with a U was up to 1.5 eV too narrow.", "r²SCAN+U+rVV10 can choose the wrong magnetic order, or give one to a crystal that really has none.", "A U can give moments to a compound with one d electron that really has none, as it does the metal SrVO₃, and VO₂, whose ions really pair.", "With a U, an order of the d orbitals can distort a crystal far more than it really does."], "values": {"is_altermagnet": false, "largest_spin_moment_within_a_sphere_μB": 0.99}, "structure": {"cell": {"a": 7.994, "b": 8.255, "c": 8.532, "alpha": 62.31, "beta": 62.85, "gamma": 63.31}, "sites": [["Rb", "2i", 0.2562, 0.2265, 0.2668], ["In", "1a", 0, 0, 0], ["Ti", "1h", 0.5, 0.5, 0.5], ["I", "2i", 0.1798, 0.3531, 0.6746], ["I", "2i", 0.2727, 0.7856, 0.6807], ["I", "2i", 0.3584, 0.7556, 0.1902]], "relaxed_in": "r²SCAN+U+rVV10 (U = 1.4 eV on Ti)", "starting_structure": "a calculated one from the Alexandria database"}, "ground_state": {"method": "r²SCAN+U+rVV10", "program": "dft", "energy_above_hull_meV_per_atom": 43, "magnetic_order": "antiferromagnetic"}, "notes_on_the_results": {"notes": ["In the calculated order, spins are parallel out to 8.26 Å, and opposed in half of the Ti–Ti pairs at 8.53 Å and in all at 8.63 Å. The real crystal's pattern can be another.", "It isn't an altermagnet, since a translation takes one spin's atoms to the other's, which makes the two spins' bands the same at every k-point. None of the orders that were searched is one.", "The remaining notes are on the crystal's structure and ground state.", "The crystal's relaxation began in space group R-3 with 10 atoms in the primitive cell, and didn't keep that symmetry."]}}